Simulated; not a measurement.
{"subject": "A step of wet etching: the Si–O bond of Si(OH)F₂–OSiH₃, attacked in water by F⁻, with 6 further water molecules", "context": "The cluster is a free molecule that stands for one site of SiO₂, with no lattice to hold it. The etchant is met in ammonium fluoride and buffered HF. Clusters and etchants are crossed systematically, so this needn't be a workable etch, and one step's rate isn't a film's etch rate.", "cluster_smiles": "O[Si:1](F)(F)[O:2][SiH3]", "etchant_smiles": "[F-:3]", "numbered_atoms": "1 is the centre, 2 leaves it, and 3 or an atom like it attacks. Protons on N, O, S and halogens are free to move, so the names are of the starting forms.", "total_charge": -1, "method": {"search": "A learned potential (OrbMol-v2), with a correction for the solvent that we fitted to DFT, searched at random for the complexes, intermediates and saddles, with protons passing directly or by way of the other molecules. It kept only paths on which the named etchant breaks the named bond, though a water may bind the centre too, and which leave the cluster's other bonds whole. So an attack by another of the molecules, on another bond or on a capping group may be faster. Most of that search ran on a quicker network that we taught to copy the potential, which then refined the lowest. All structures are closed shells, so no path by way of radicals, or of the solid's own electrons and holes, was searched.", "structures_and_vibrations": "B3LYP-D4 in PySCF, in a C-PCM continuum of water with SMD's radii (but at least 2 Å for metals), then converged the lowest candidates, followed each saddle downhill to both its ends by relaxations in short steps, and gave the vibrations, by differences of its forces. Its basis is def2-SVP on H to F, and def2-TZVP on heavier atoms without the main groups' f functions, with diffuse functions on N, chalcogens and halogens. Every structure, vibration and energy here is from DFT or beyond. ", "energies": "Final energies are single points by PySCF, in the def2-TZVPD basis with density fitting, in SMD's continuum of water at 25 °C, with SMD18's radii for Br and I and at least 2 Å for each metal. Elements past Kr have def2's scalar-relativistic core potentials, and there is no other relativity, no spin–orbit coupling and no counterpoise correction. The second continuum is C-PCM, with 1.2 times the van der Waals radii (1.32 Å for H, and at least 2.4 Å for metals) and no surface tensions. The values in a vacuum are on the same structures. There most ions with two or more negative charges don't bind their last electrons, which only the basis holds in. CCSD(T) is a composite estimate of its basis limit in a vacuum, with ωB97M-V's solvation energy added: Hartree–Fock in quadruple zeta, MP2's correlation extrapolated from triple and quadruple zeta (both by PySCF), and Psi4's DLPNO-CCSD(T) less its local MP2 in triple zeta, with its normal cut-offs, but for a tight one on pairs and looser ones on triples. The bases are jun-cc-pV(n+d)Z for H, B to F and Al to Cl, cc-pwCVnZ for the d block, and aug-cc-pwCVnZ less its highest diffuse shell for the heavier p block, with core potentials from Cu on. The d block's outer cores and the heavier p block's d shells are correlated, and other cores are frozen. On 14 small reactions of ours, the local approximation was 0.014 eV (0.6% of their mean size) from canonical CCSD(T) on average, and at most 0.04 eV (3%), and bound every complex a little too weakly.", "charges_and_bond_orders": "Charges, Wiberg's bond orders (both in intrinsic atomic orbitals) and frontier levels are ωB97M-V's in SMD. Atoms are numbered by their lines in that point's own structure, and angles are in degrees.", "free_energies": "A free energy adds to each method's energy the zero-point and thermal terms of a rigid rotor and harmonic oscillator, with Grimme's free-rotor entropy for soft modes, at 1 mol/L. Each state is the lowest arrangement that was found for it, with no symmetry number or entropy of conformers, so values are for one bond. Changes of conformer and of hydrogen bonds, the moves of protons away from an intermediate's centre or within the reactants' and products' complexes, and a metal's uptake of water are all taken to be fast.", "barriers_and_rates": "The barrier is the largest rise in free energy along the path, from the separate reactants, their complex, or any intermediate that is reached before that rise's top. B3LYP-D4, with estimated thermal terms, judges which minima off the path are so reached. But where such a minimum seemed deep enough to raise the barrier, and its way in lay within about 30 kJ/mol of that top, ωB97M-V at 25 °C settles it for all methods. Every method's barrier is along the path that is lowest by ωB97M-V, which needn't be its own lowest. Rates are Eyring's, with no tunnelling or recrossing. The continuum is that of pure water at 25 °C at every temperature, which is a rough stand-in for a hot or concentrated bath, and its own entropy is counted in the energy. Bringing molecules together costs a gas's entropy here, so a barrier from the separate reactants probably grows too fast with temperature, by roughly 15 kJ/mol in 100 K, and these rates give no reliable activation energy."}, "known_errors": "These calculations missed their check against measurements, in every method. On 31 measured rates of molecules in water, ωB97M-V's barriers are 13 kJ/mol (17%) off on average, which is over a hundredfold in rate. It orders 49 of 53 clearly different pairs of molecules' rates rightly, but its differences are about as far off as the measured ones are large. Against 19 etch rates of Si, Ge and their compounds, each taken as one site's barrier, it's 27 kJ/mol (30%) off, and orders only 16 of 21 clear pairs rightly, so it doesn't predict selectivities. Its 22 activation energies are 30 kJ/mol (51%) too low on average. No molecule tested an oxidation, fluoride's attack on Si, or any bond of Si or Ge but Si–O, and nothing tested HfO₂, ZrO₂, a low-k film or any III–V compound but AlN. For Si–O bonds, ωB97M-V's barriers are 13 kJ/mol (19%) too high on average for four methylsiloxanes with H₃O⁺ and OH⁻, but 30 (30%) too low against six etch rates of silica. In our own tests, three new searches in place of the one, with an earlier and less thorough way of following them up, moved 102 barriers by 4 kJ/mol (6%) on average, 13 of them by over 10, and by at most 26. Converging and vibrating the structures again in a triple-zeta basis on every atom moved 21 smaller cases' barriers by 1.2 kJ/mol (1.4%) on average, and by at most 4. The forces leave out the grid's response. Adding it, on a finer grid, moved 34 structures' free energies by 0.3 kJ/mol on average (0.4% of a typical barrier), and by at most 3.", "separate_reactants": {"about": "The zero of every level is the cluster alone at 1 mol/L, and the etchant together with its waters at 1 mol/L, each in the continuum. The etchant's waters are arranged as in a further search, for forms with fewer hydrogen bonds, whose softer vibrations lower the free energy. ", "cluster": {"centre": "Si2", "centre's_charge": 2.09, "centre's_neighbours": [{"atoms": "Si2–O5", "group": "O(Si), which leaves", "length_ang": 1.585, "bond_order": 0.78, "charge": -1.02, "hydrogen_bonds_accepted": 0}, {"atoms": "Si2–O1", "group": "OH", "length_ang": 1.609, "bond_order": 0.79, "charge": -0.91, "hydrogen_bonds_accepted": 0, "angle_from_the_leaving_atom": 111}, {"atoms": "Si2–F3", "group": "F", "length_ang": 1.598, "bond_order": 0.64, "charge": -0.58, "hydrogen_bonds_accepted": 0, "angle_from_the_leaving_atom": 110}, {"atoms": "Si2–F4", "group": "F", "length_ang": 1.598, "bond_order": 0.64, "charge": -0.58, "hydrogen_bonds_accepted": 0, "angle_from_the_leaving_atom": 110}], "highest_filled_eV": -11.554, "lowest_empty_eV": 0.622, "imaginary_modes_counted_as_real_per_cm": ["61i"]}, "etchant_with_its_waters": {"molecules": "F⁻ + 6 H₂O", "highest_filled_eV": -11.14, "imaginary_modes_counted_as_real_per_cm": ["4i"]}}, "mechanism": "associative: the centre takes a new group, and the bond breaks afterwards", "lowest_path_found": [{"point": "the reactants' complex", "molecules": "Si₂H₄O₂F₂ + F⁻ + 6 H₂O", "free_energy_at_25_C_kJ_per_mol": {"ωB97M-V": 25.6, "PBE0-D3(BJ)": 17.4, "r²SCAN-D4": 14.7, "LC-ωPBE-D3(BJ)": 28.4, "ωB97M-V in C-PCM": 13.9}, "energy_without_thermal_terms_by_ωB97M-V_kJ_per_mol": -53.1, "centre": "Si2", "centre's_charge": 2.05, "centre's_neighbours": [{"atoms": "Si2–O5", "group": "O(Si), which leaves", "length_ang": 1.598, "bond_order": 0.76, "charge": -1.02, "hydrogen_bonds_accepted": 0}, {"atoms": "Si2–O1", "group": "OH", "length_ang": 1.589, "bond_order": 0.85, "charge": -0.94, "hydrogen_bonds_accepted": 1, "angle_from_the_leaving_atom": 116}, {"atoms": "Si2–F3", "group": "F", "length_ang": 1.604, "bond_order": 0.63, "charge": -0.58, "hydrogen_bonds_accepted": 0, "angle_from_the_leaving_atom": 110}, {"atoms": "Si2–F4", "group": "F", "length_ang": 1.605, "bond_order": 0.63, "charge": -0.58, "hydrogen_bonds_accepted": 0, "angle_from_the_leaving_atom": 108}]}, {"point": "saddle 1", "what": "Between the two ends of its descents, Si2–F7 forms.", "unstable_mode_per_cm": "111i", "that_mode_mostly_changes": ["Si2–F7"], "free_energy_at_25_C_kJ_per_mol": {"ωB97M-V": 23.7, "PBE0-D3(BJ)": 26.3, "r²SCAN-D4": 17.1, "LC-ωPBE-D3(BJ)": 32.0, "ωB97M-V in C-PCM": 19.5}, "energy_without_thermal_terms_by_ωB97M-V_kJ_per_mol": -56.1, "note": "By ωB97M-V, with the thermal terms, it lies under a neighbouring minimum, and so is no barrier from that side.", "centre": "Si2", "centre's_charge": 2.02, "centre's_neighbours": [{"atoms": "Si2–O5", "group": "O(Si), which leaves", "length_ang": 1.614, "bond_order": 0.75, "charge": -1.01, "hydrogen_bonds_accepted": 0}, {"atoms": "Si2–O1", "group": "OH", "length_ang": 1.612, "bond_order": 0.79, "charge": -0.91, "hydrogen_bonds_accepted": 1, "angle_from_the_leaving_atom": 121}, {"atoms": "Si2–F3", "group": "F", "length_ang": 1.63, "bond_order": 0.59, "charge": -0.61, "hydrogen_bonds_accepted": 0, "angle_from_the_leaving_atom": 101}, {"atoms": "Si2–F4", "group": "F", "length_ang": 1.607, "bond_order": 0.63, "charge": -0.58, "hydrogen_bonds_accepted": 0, "angle_from_the_leaving_atom": 115}, {"atoms": "Si2–F7", "group": "F", "length_ang": 2.352, "bond_order": 0.16, "charge": -0.63, "hydrogen_bonds_accepted": 3, "angle_from_the_leaving_atom": 81}]}, {"point": "intermediate 1", "what": "an adduct", "molecules": "Si₂H₄O₂F₃⁻ + 6 H₂O", "free_energy_at_25_C_kJ_per_mol": {"ωB97M-V": 0.8, "PBE0-D3(BJ)": 0.6, "r²SCAN-D4": -4.5, "LC-ωPBE-D3(BJ)": 8.5, "ωB97M-V in C-PCM": -11.2}, "energy_without_thermal_terms_by_ωB97M-V_kJ_per_mol": -92.4, "centre": "Si2", "centre's_charge": 1.99, "centre's_neighbours": [{"atoms": "Si2–O5", "group": "O(Si), which leaves", "length_ang": 1.675, "bond_order": 0.65, "charge": -1.01, "hydrogen_bonds_accepted": 1}, {"atoms": "Si2–O1", "group": "OH", "length_ang": 1.658, "bond_order": 0.72, "charge": -0.9, "hydrogen_bonds_accepted": 1, "angle_from_the_leaving_atom": 122}, {"atoms": "Si2–F3", "group": "F", "length_ang": 1.713, "bond_order": 0.49, "charge": -0.64, "hydrogen_bonds_accepted": 0, "angle_from_the_leaving_atom": 90}, {"atoms": "Si2–F4", "group": "F", "length_ang": 1.643, "bond_order": 0.59, "charge": -0.6, "hydrogen_bonds_accepted": 0, "angle_from_the_leaving_atom": 118}, {"atoms": "Si2–F7", "group": "F", "length_ang": 1.716, "bond_order": 0.49, "charge": -0.63, "hydrogen_bonds_accepted": 1, "angle_from_the_leaving_atom": 90}]}, {"point": "saddle 2", "what": "Between the two ends of its descents, Si2–O9 forms.", "unstable_mode_per_cm": "46i", "that_mode_mostly_changes": ["Si2–O9"], "free_energy_at_25_C_kJ_per_mol": {"ωB97M-V": 25.3, "PBE0-D3(BJ)": 30.7, "r²SCAN-D4": 22.1, "LC-ωPBE-D3(BJ)": 34.8, "ωB97M-V in C-PCM": 15.0}, "energy_without_thermal_terms_by_ωB97M-V_kJ_per_mol": -60.7, "centre": "Si2", "centre's_charge": 1.97, "centre's_neighbours": [{"atoms": "Si2–O5", "group": "O(Si), which leaves", "length_ang": 1.666, "bond_order": 0.65, "charge": -1.03, "hydrogen_bonds_accepted": 0}, {"atoms": "Si2–O1", "group": "OH", "length_ang": 1.702, "bond_order": 0.64, "charge": -0.88, "hydrogen_bonds_accepted": 1, "angle_from_the_leaving_atom": 106}, {"atoms": "Si2–F3", "group": "F", "length_ang": 1.663, "bond_order": 0.56, "charge": -0.62, "hydrogen_bonds_accepted": 0, "angle_from_the_leaving_atom": 102}, {"atoms": "Si2–F4", "group": "F", "length_ang": 1.679, "bond_order": 0.53, "charge": -0.64, "hydrogen_bonds_accepted": 0, "angle_from_the_leaving_atom": 99}, {"atoms": "Si2–F7", "group": "F", "length_ang": 1.718, "bond_order": 0.49, "charge": -0.61, "hydrogen_bonds_accepted": 1, "angle_from_the_leaving_atom": 98}, {"atoms": "Si2–O9", "group": "OH₂", "length_ang": 2.774, "bond_order": 0.09, "charge": -0.74, "hydrogen_bonds_accepted": 1, "angle_from_the_leaving_atom": 175}]}, {"point": "intermediate 2", "what": "an adduct", "molecules": "Si₂H₆O₃F₃⁻ + 5 H₂O", "free_energy_at_25_C_kJ_per_mol": {"ωB97M-V": 14.3, "PBE0-D3(BJ)": 23.2, "r²SCAN-D4": 9.3, "LC-ωPBE-D3(BJ)": 23.0, "ωB97M-V in C-PCM": 6.8}, "energy_without_thermal_terms_by_ωB97M-V_kJ_per_mol": -82.4, "centre": "Si2", "centre's_charge": 1.93, "centre's_neighbours": [{"atoms": "Si2–O5", "group": "O(Si), which leaves", "length_ang": 1.749, "bond_order": 0.54, "charge": -1.02, "hydrogen_bonds_accepted": 1}, {"atoms": "Si2–O1", "group": "OH", "length_ang": 1.737, "bond_order": 0.58, "charge": -0.9, "hydrogen_bonds_accepted": 1, "angle_from_the_leaving_atom": 91}, {"atoms": "Si2–F3", "group": "F", "length_ang": 1.708, "bond_order": 0.51, "charge": -0.65, "hydrogen_bonds_accepted": 0, "angle_from_the_leaving_atom": 176}, {"atoms": "Si2–F4", "group": "F", "length_ang": 1.704, "bond_order": 0.5, "charge": -0.63, "hydrogen_bonds_accepted": 0, "angle_from_the_leaving_atom": 92}, {"atoms": "Si2–F7", "group": "F", "length_ang": 1.725, "bond_order": 0.48, "charge": -0.61, "hydrogen_bonds_accepted": 1, "angle_from_the_leaving_atom": 91}, {"atoms": "Si2–O13", "group": "OH₂", "length_ang": 1.909, "bond_order": 0.39, "charge": -0.71, "hydrogen_bonds_accepted": 0, "angle_from_the_leaving_atom": 89}]}, {"point": "saddle 3", "what": "Between the two ends of its descents, H29 moves from O13 to O10.", "unstable_mode_per_cm": "82i", "that_mode_mostly_changes": ["O13–H29", "O10–H29"], "free_energy_at_25_C_kJ_per_mol": {"ωB97M-V": 42.0, "PBE0-D3(BJ)": 42.3, "r²SCAN-D4": 27.5, "LC-ωPBE-D3(BJ)": 44.4, "ωB97M-V in C-PCM": 36.4}, "energy_without_thermal_terms_by_ωB97M-V_kJ_per_mol": -49.0, "note": "By ωB97M-V, with the thermal terms, it lies under a neighbouring minimum, and so is no barrier from that side.", "centre": "Si2", "centre's_charge": 1.92, "centre's_neighbours": [{"atoms": "Si2–O5", "group": "O(Si), which leaves", "length_ang": 1.769, "bond_order": 0.52, "charge": -1.01, "hydrogen_bonds_accepted": 1}, {"atoms": "Si2–O1", "group": "OH", "length_ang": 1.76, "bond_order": 0.56, "charge": -0.9, "hydrogen_bonds_accepted": 1, "angle_from_the_leaving_atom": 93}, {"atoms": "Si2–F3", "group": "F", "length_ang": 1.732, "bond_order": 0.48, "charge": -0.64, "hydrogen_bonds_accepted": 0, "angle_from_the_leaving_atom": 89}, {"atoms": "Si2–F4", "group": "F", "length_ang": 1.716, "bond_order": 0.5, "charge": -0.65, "hydrogen_bonds_accepted": 0, "angle_from_the_leaving_atom": 93}, {"atoms": "Si2–F7", "group": "F", "length_ang": 1.726, "bond_order": 0.49, "charge": -0.66, "hydrogen_bonds_accepted": 0, "angle_from_the_leaving_atom": 175}, {"atoms": "Si2–O13", "group": "OH", "length_ang": 1.823, "bond_order": 0.46, "charge": -0.79, "hydrogen_bonds_accepted": 2, "angle_from_the_leaving_atom": 89}], "other_changing_bonds": [{"atoms": "O10–H29", "length_ang": 1.115, "bond_order": 0.52}, {"atoms": "O13–H29", "length_ang": 1.327, "bond_order": 0.32}]}, {"point": "intermediate 3", "what": "an adduct", "molecules": "Si₂H₅O₃F₃²⁻ + H₃O⁺ + 4 H₂O", "free_energy_at_25_C_kJ_per_mol": {"ωB97M-V": 52.5, "PBE0-D3(BJ)": 51.4, "r²SCAN-D4": 36.8, "LC-ωPBE-D3(BJ)": 54.1, "ωB97M-V in C-PCM": 45.2}, "energy_without_thermal_terms_by_ωB97M-V_kJ_per_mol": -45.7, "centre": "Si2", "centre's_charge": 1.91, "centre's_neighbours": [{"atoms": "Si2–O5", "group": "O(Si), which leaves", "length_ang": 1.806, "bond_order": 0.48, "charge": -0.98, "hydrogen_bonds_accepted": 1}, {"atoms": "Si2–O1", "group": "OH", "length_ang": 1.772, "bond_order": 0.55, "charge": -0.9, "hydrogen_bonds_accepted": 1, "angle_from_the_leaving_atom": 92}, {"atoms": "Si2–F3", "group": "F", "length_ang": 1.731, "bond_order": 0.48, "charge": -0.64, "hydrogen_bonds_accepted": 0, "angle_from_the_leaving_atom": 90}, {"atoms": "Si2–F4", "group": "F", "length_ang": 1.725, "bond_order": 0.49, "charge": -0.66, "hydrogen_bonds_accepted": 0, "angle_from_the_leaving_atom": 177}, {"atoms": "Si2–F7", "group": "F", "length_ang": 1.721, "bond_order": 0.49, "charge": -0.66, "hydrogen_bonds_accepted": 0, "angle_from_the_leaving_atom": 88}, {"atoms": "Si2–O13", "group": "OH", "length_ang": 1.778, "bond_order": 0.52, "charge": -0.85, "hydrogen_bonds_accepted": 2, "angle_from_the_leaving_atom": 89}]}, {"point": "saddle 4", "what": "Between the two ends of its descents, H24 moves from O11 to O5.", "unstable_mode_per_cm": "600i", "that_mode_mostly_changes": ["O5–H24", "O11–H24"], "free_energy_at_25_C_kJ_per_mol": {"ωB97M-V": 44.7, "PBE0-D3(BJ)": 44.0, "r²SCAN-D4": 29.8, "LC-ωPBE-D3(BJ)": 46.1, "ωB97M-V in C-PCM": 34.5}, "energy_without_thermal_terms_by_ωB97M-V_kJ_per_mol": -45.8, "note": "By ωB97M-V, with the thermal terms, it lies under a neighbouring minimum, and so is no barrier from that side.", "centre": "Si2", "centre's_charge": 1.92, "centre's_neighbours": [{"atoms": "Si2–O5", "group": "OH(Si), which leaves", "length_ang": 1.859, "bond_order": 0.42, "charge": -0.91, "hydrogen_bonds_accepted": 0}, {"atoms": "Si2–O1", "group": "OH", "length_ang": 1.761, "bond_order": 0.56, "charge": -0.9, "hydrogen_bonds_accepted": 1, "angle_from_the_leaving_atom": 91}, {"atoms": "Si2–F3", "group": "F", "length_ang": 1.725, "bond_order": 0.49, "charge": -0.64, "hydrogen_bonds_accepted": 0, "angle_from_the_leaving_atom": 88}, {"atoms": "Si2–F4", "group": "F", "length_ang": 1.71, "bond_order": 0.51, "charge": -0.65, "hydrogen_bonds_accepted": 0, "angle_from_the_leaving_atom": 177}, {"atoms": "Si2–F7", "group": "F", "length_ang": 1.713, "bond_order": 0.5, "charge": -0.66, "hydrogen_bonds_accepted": 0, "angle_from_the_leaving_atom": 87}, {"atoms": "Si2–O13", "group": "OH", "length_ang": 1.766, "bond_order": 0.54, "charge": -0.85, "hydrogen_bonds_accepted": 2, "angle_from_the_leaving_atom": 88}], "other_changing_bonds": [{"atoms": "O5–H24", "length_ang": 1.204, "bond_order": 0.41}, {"atoms": "O11–H24", "length_ang": 1.216, "bond_order": 0.41}]}, {"point": "intermediate 4", "what": "an adduct", "molecules": "Si₂H₆O₃F₃⁻ + 5 H₂O", "free_energy_at_25_C_kJ_per_mol": {"ωB97M-V": 33.4, "PBE0-D3(BJ)": 38.6, "r²SCAN-D4": 28.0, "LC-ωPBE-D3(BJ)": 39.2, "ωB97M-V in C-PCM": 23.5}, "energy_without_thermal_terms_by_ωB97M-V_kJ_per_mol": -57.6, "centre": "Si2", "centre's_charge": 1.93, "centre's_neighbours": [{"atoms": "Si2–O5", "group": "OH(Si), which leaves", "length_ang": 1.986, "bond_order": 0.33, "charge": -0.85, "hydrogen_bonds_accepted": 0}, {"atoms": "Si2–O1", "group": "OH", "length_ang": 1.726, "bond_order": 0.59, "charge": -0.9, "hydrogen_bonds_accepted": 1, "angle_from_the_leaving_atom": 89}, {"atoms": "Si2–F3", "group": "F", "length_ang": 1.717, "bond_order": 0.48, "charge": -0.61, "hydrogen_bonds_accepted": 1, "angle_from_the_leaving_atom": 85}, {"atoms": "Si2–F4", "group": "F", "length_ang": 1.691, "bond_order": 0.52, "charge": -0.65, "hydrogen_bonds_accepted": 0, "angle_from_the_leaving_atom": 173}, {"atoms": "Si2–F7", "group": "F", "length_ang": 1.714, "bond_order": 0.49, "charge": -0.63, "hydrogen_bonds_accepted": 0, "angle_from_the_leaving_atom": 83}, {"atoms": "Si2–O13", "group": "OH", "length_ang": 1.742, "bond_order": 0.58, "charge": -0.9, "hydrogen_bonds_accepted": 1, "angle_from_the_leaving_atom": 90}]}, {"point": "saddle 5", "what": "Between the two ends of its descents, Si2–O5 breaks.", "unstable_mode_per_cm": "70i", "that_mode_mostly_changes": ["Si2–O5"], "free_energy_at_25_C_kJ_per_mol": {"ωB97M-V": 38.4, "PBE0-D3(BJ)": 43.7, "r²SCAN-D4": 34.0, "LC-ωPBE-D3(BJ)": 47.4, "ωB97M-V in C-PCM": 27.0}, "energy_without_thermal_terms_by_ωB97M-V_kJ_per_mol": -50.2, "centre": "Si2", "centre's_charge": 1.97, "centre's_neighbours": [{"atoms": "Si2–O5", "group": "OH(Si), which leaves", "length_ang": 2.479, "bond_order": 0.14, "charge": -0.89, "hydrogen_bonds_accepted": 0}, {"atoms": "Si2–O1", "group": "OH", "length_ang": 1.712, "bond_order": 0.64, "charge": -0.88, "hydrogen_bonds_accepted": 1, "angle_from_the_leaving_atom": 80}, {"atoms": "Si2–F3", "group": "F", "length_ang": 1.701, "bond_order": 0.51, "charge": -0.64, "hydrogen_bonds_accepted": 0, "angle_from_the_leaving_atom": 83}, {"atoms": "Si2–F4", "group": "F", "length_ang": 1.656, "bond_order": 0.56, "charge": -0.63, "hydrogen_bonds_accepted": 0, "angle_from_the_leaving_atom": 179}, {"atoms": "Si2–F7", "group": "F", "length_ang": 1.688, "bond_order": 0.5, "charge": -0.61, "hydrogen_bonds_accepted": 1, "angle_from_the_leaving_atom": 84}, {"atoms": "Si2–O13", "group": "OH", "length_ang": 1.709, "bond_order": 0.64, "charge": -0.88, "hydrogen_bonds_accepted": 1, "angle_from_the_leaving_atom": 81}]}, {"point": "the products' complex", "molecules": "SiH₂O₂F₃⁻ + SiH₄O + 5 H₂O", "free_energy_at_25_C_kJ_per_mol": {"ωB97M-V": 3.9, "PBE0-D3(BJ)": 3.5, "r²SCAN-D4": -3.6, "LC-ωPBE-D3(BJ)": 12.7, "ωB97M-V in C-PCM": -7.8}, "energy_without_thermal_terms_by_ωB97M-V_kJ_per_mol": -84.8, "centre": "Si2", "centre's_charge": 1.99, "centre's_neighbours": [{"atoms": "Si2–O5", "group": "OH(Si), which leaves", "length_ang": 3.897, "bond_order": 0, "charge": -0.92, "hydrogen_bonds_accepted": 1}, {"atoms": "Si2–O1", "group": "OH", "length_ang": 1.669, "bond_order": 0.69, "charge": -0.9, "hydrogen_bonds_accepted": 1}, {"atoms": "Si2–F3", "group": "F", "length_ang": 1.704, "bond_order": 0.5, "charge": -0.66, "hydrogen_bonds_accepted": 0}, {"atoms": "Si2–F4", "group": "F", "length_ang": 1.72, "bond_order": 0.48, "charge": -0.65, "hydrogen_bonds_accepted": 1}, {"atoms": "Si2–F7", "group": "F", "length_ang": 1.646, "bond_order": 0.58, "charge": -0.61, "hydrogen_bonds_accepted": 0}, {"atoms": "Si2–O9", "group": "OH", "length_ang": 1.673, "bond_order": 0.69, "charge": -0.9, "hydrogen_bonds_accepted": 1}]}], "barrier": {"at_25_C_kJ_per_mol": {"ωB97M-V": 52.5, "PBE0-D3(BJ)": 51.4, "r²SCAN-D4": 41.3, "LC-ωPBE-D3(BJ)": 54.1, "ωB97M-V in C-PCM": 56.4}, "range_over_the_methods_kJ_per_mol": 15.1, "that_range_as_percent_of_ωB97M-V's_barrier": 29, "by_ωB97M-V_it_runs": "from the separate reactants to intermediate 3", "its_parts_by_ωB97M-V_kJ_per_mol": {"energy_in_a_vacuum": -71.0, "the_continuum": 25.4, "zero_point_energy": 20.3, "thermal_enthalpy": -14.5, "minus_T_times_entropy": 92.4}, "the_same_rise_by_the_structures'_B3LYP-D4_kJ_per_mol": 53.3}, "rates": [{"celsius": 25, "barrier_by_ωB97M-V_kJ_per_mol": 52.5, "log10_of_the_rate_per_second_with_1_mol_per_L_of_etchant": {"ωB97M-V": 3.6, "PBE0-D3(BJ)": 3.8, "r²SCAN-D4": 5.6, "LC-ωPBE-D3(BJ)": 3.3, "ωB97M-V in C-PCM": 2.9}, "log10_of_the_dilute_rate_constant_from_the_separate_reactants_by_ωB97M-V_L_per_mol_s": 3.6}, {"celsius": 80, "barrier_by_ωB97M-V_kJ_per_mol": 67.9, "log10_of_the_rate_per_second_with_1_mol_per_L_of_etchant": {"ωB97M-V": 2.8, "PBE0-D3(BJ)": 3.0, "r²SCAN-D4": 5.1, "LC-ωPBE-D3(BJ)": 2.6, "ωB97M-V in C-PCM": 3.9}}], "net_reaction": {"about": "That bond's reaction with the neutral reagent, between separate molecules in the continuum with no explicit water, each at 1 mol/L but for water, which is pure. Against eight measured equilibria, ωB97M-V's net reactions are 28 kJ/mol (109%) too favourable for the four in which HF replaces a borate's OH, and 6 (47%) off on average for the rest. Against the NBS tables (Wagman et al., J. Phys. Chem. Ref. Data 11, Suppl. 2, 1982), ωB97M-V in SMD hydrates a lone HF 14 kJ/mol (43%) too weakly, and a water 4 kJ/mol (16%) too strongly, which by itself makes the side with HF too high.", "smiles": "F + O[Si](F)(F)O[SiH3] >> O[SiH3] + O[Si](F)(F)F", "free_energy_at_25_C_kJ_per_mol": {"ωB97M-V": -18.7, "PBE0-D3(BJ)": -17.5, "r²SCAN-D4": -22.7, "LC-ωPBE-D3(BJ)": -14.8, "CCSD(T)": -18.5, "ωB97M-V in C-PCM": -15.3}, "energy_without_thermal_terms_by_ωB97M-V_kJ_per_mol": -12.4}, "other_saddles_or_held_points": {"about": "These are the structures' own B3LYP-D4 energies, with no thermal terms, above the reactants' complex. None is on the paths above.", "list": [{"between": ["the products' complex", "intermediate 2"], "is_a_saddle": true, "energy_kJ_per_mol": 51.3, "changing_bonds_ang": ["Si–O 1.85", "O–H 1.55", "O–H 1.25", "O–H 1.06", "O–H 1.17", "O–H 1.03", "O–H 1.43"]}, {"between": ["the products' complex", "intermediate 3"], "is_a_saddle": true, "energy_kJ_per_mol": 54.5, "changing_bonds_ang": ["Si–O 1.91", "O–H 1.33", "O–H 1.12"]}]}, "starts_in_the_search": 8967, "series": ["Si–OSiH₃, with OH or F on the centre, in which what changes is the number of F groups on the centre", "Si(OH)F₂–OSiH₃ with each etchant"], "structures_ang": {"the separate cluster": ["O -1.799 0.250 1.042", "Si -0.204 0.268 1.256", "F 0.288 1.692 1.790", "F 0.234 -0.749 2.408", "O 0.548 -0.094 -0.092", "Si 0.784 -0.392 -1.704", "H -2.414 0.453 1.764", "H -0.520 -0.711 -2.328", "H 1.712 -1.537 -1.819", "H 1.371 0.819 -2.318"], "the reactants' complex": ["O -0.569 -1.421 -0.803", "Si -0.212 -0.851 -2.242", "F 1.377 -0.708 -2.404", "F -0.581 -1.949 -3.354", "O -0.923 0.524 -2.641", "Si -0.899 2.048 -3.286", "F -1.924 -0.346 0.872", "O 0.280 -3.020 3.118", "O 2.071 0.125 1.566", "O -0.290 -0.352 2.987", "O 1.109 1.873 -0.364", "O -1.429 2.204 0.595", "O 1.570 -2.503 0.682", "H -1.175 -0.936 -0.080", "H -1.488 2.983 -2.305", "H -1.719 2.031 -4.519", "H 0.492 2.434 -3.608", "H 0.870 -3.183 3.870", "H 0.189 2.055 -0.042", "H 0.047 -2.057 3.176", "H 2.004 -0.782 1.189", "H -0.941 -0.352 2.242", "H 0.557 -0.093 2.554", "H 1.560 2.729 -0.331", "H 1.769 0.731 0.849", "H -2.020 2.573 -0.077", "H -1.696 1.251 0.685", "H 1.169 -2.792 1.534", "H 0.803 -2.218 0.141"], "saddle 1": ["O -1.474 0.496 1.013", "Si -0.156 1.056 1.752", "F -0.814 1.516 3.171", "F 0.857 -0.042 2.347", "O 0.536 2.434 1.276", "Si 1.230 3.176 -0.032", "F 0.943 0.284 -0.180", "O 0.405 0.349 -2.736", "O -2.950 -1.743 1.808", "O -1.991 -2.776 -0.632", "O 3.551 -0.099 0.165", "O -2.026 -0.131 -1.473", "O 0.701 -2.363 -0.148", "H -1.552 0.301 0.028", "H 0.405 2.992 -1.245", "H 1.281 4.618 0.307", "H 2.609 2.689 -0.254", "H 0.782 -0.454 -3.126", "H 0.704 0.341 -1.789", "H -2.536 -2.151 2.584", "H -2.442 -0.916 1.656", "H -2.378 -2.541 0.241", "H -1.017 -2.713 -0.481", "H 3.970 0.770 0.080", "H 2.586 0.080 0.046", "H -1.241 -0.003 -2.054", "H -2.074 -1.105 -1.316", "H 0.797 -1.377 -0.166", "H 1.293 -2.685 -0.843"], "intermediate 1": ["O 0.380 -1.952 0.097", "Si 1.780 -1.192 -0.361", "F 1.762 -2.073 -1.831", "F 3.244 -1.857 -0.022", "O 1.762 0.252 -1.210", "Si 1.960 0.534 -2.834", "F 1.878 -0.335 1.123", "O -2.370 0.981 -0.205", "O -0.677 -1.703 2.576", "O -1.816 -1.386 -1.414", "O 0.723 1.920 2.295", "O 0.050 2.356 -0.345", "O -1.809 0.765 2.520", "H -2.480 -2.078 -1.278", "H 3.225 -0.055 -3.332", "H 0.815 0.022 -3.622", "H 2.023 2.007 -2.985", "H -3.187 1.361 -0.562", "H -0.942 1.234 2.542", "H -2.246 0.111 -0.670", "H -1.363 -2.378 2.691", "H 0.668 1.640 -0.600", "H -1.027 -1.676 -0.891", "H 1.206 1.101 2.072", "H 0.047 -1.799 1.020", "H -0.834 1.923 -0.349", "H 0.484 2.260 1.399", "H -2.098 0.851 1.583", "H -1.159 -0.834 2.592"], "saddle 2": ["O -0.872 0.297 0.241", "Si -0.576 1.408 -1.014", "F 0.304 1.965 -2.311", "F -1.334 0.331 -2.056", "O -1.771 2.562 -0.902", "Si -3.105 2.763 0.026", "F 0.587 2.189 -0.018", "O 0.756 -2.979 1.846", "O 1.515 -0.381 -1.368", "O 2.521 -0.990 1.078", "O 1.881 1.444 2.274", "O 0.416 -2.688 -2.311", "O -1.149 -2.399 -0.009", "H -0.429 0.502 1.076", "H -2.749 2.874 1.464", "H -3.774 4.016 -0.401", "H -4.055 1.632 -0.137", "H -1.102 -1.412 0.054", "H 0.362 -2.858 2.722", "H 0.016 -2.809 1.203", "H -0.679 -2.602 -0.849", "H 1.922 -0.597 -0.487", "H 1.900 -1.676 1.422", "H 2.646 2.011 2.452", "H 1.459 1.826 1.477", "H 2.323 -0.171 1.586", "H 0.858 -1.835 -2.067", "H 2.208 0.070 -1.871", "H -0.078 -2.493 -3.121"], "intermediate 2": ["O -1.559 1.741 0.663", "Si -0.758 1.267 -0.804", "F -2.157 1.655 -1.705", "F -0.092 2.804 -1.117", "O 0.653 0.767 0.099", "Si 1.950 1.669 0.525", "F -0.068 0.657 -2.263", "O 1.957 -1.026 -2.705", "O -0.064 -2.543 -1.653", "O -1.500 -1.497 1.875", "O 1.072 -1.869 0.868", "O -1.063 0.916 3.130", "O -1.477 -0.490 -0.603", "H -2.457 2.063 0.509", "H 2.750 2.113 -0.647", "H 1.586 2.866 1.326", "H 2.821 0.806 1.365", "H 2.649 -0.973 -2.028", "H -1.574 -0.806 0.345", "H -0.455 -3.223 -2.222", "H 0.698 -2.158 -2.151", "H -1.399 -0.703 2.454", "H -0.574 -1.788 1.708", "H 0.954 -0.932 0.582", "H 1.342 -0.287 -2.499", "H -1.251 1.300 2.226", "H 0.765 -2.372 0.090", "H -1.760 1.261 3.707", "H -0.991 -1.219 -1.077"], "saddle 3": ["O -2.387 0.713 -0.512", "Si -1.094 1.465 0.416", "F 0.179 2.232 1.305", "F -2.199 1.879 1.663", "O -0.659 -0.061 1.199", "Si 0.336 -0.287 2.476", "F -1.385 2.984 -0.351", "O -2.854 -1.465 -1.941", "O 3.223 -1.044 -0.446", "O 0.835 -1.157 -1.523", "O -0.979 -2.395 -0.138", "O 2.727 1.629 -0.302", "O 0.084 1.087 -0.923", "H -3.248 0.943 -0.139", "H 1.766 -0.017 2.178", "H 0.234 -1.726 2.848", "H -0.051 0.509 3.670", "H -2.445 -1.373 -2.814", "H -2.655 -0.606 -1.465", "H 3.163 -0.063 -0.303", "H 3.238 -1.429 0.444", "H 0.210 -1.778 -1.018", "H 1.753 -1.225 -1.103", "H -0.992 -1.570 0.415", "H -1.709 -2.253 -0.785", "H 1.755 1.534 -0.454", "H 2.796 2.010 0.586", "H -0.109 1.603 -1.719", "H 0.468 -0.136 -1.267"], "intermediate 3": ["O 0.029 2.129 -1.158", "Si -0.548 1.778 0.480", "F -2.101 2.412 0.050", "F -0.052 3.341 1.015", "O -1.107 0.127 0.007", "Si -2.360 -0.227 -0.997", "F -1.142 1.470 2.065", "O 0.996 0.441 -2.944", "O 2.206 -0.730 -0.752", "O 1.195 -0.516 2.987", "O -0.458 -1.793 1.495", "O 1.140 -3.062 -0.053", "O 1.036 1.092 0.905", "H -0.551 2.762 -1.600", "H -2.309 0.535 -2.268", "H -2.248 -1.675 -1.318", "H -3.685 -0.011 -0.363", "H 0.266 -0.059 -3.338", "H 0.568 1.068 -2.286", "H 1.849 -0.435 -1.622", "H 1.785 -0.092 -0.116", "H 0.165 -1.385 2.197", "H 0.802 -0.125 3.782", "H -0.739 -0.979 0.890", "H 0.135 -2.381 0.897", "H 0.691 -3.459 -0.816", "H 1.578 -2.227 -0.399", "H 1.693 1.798 0.977", "H 1.165 0.202 2.283"], "saddle 4": ["O 0.012 2.113 -1.143", "Si -0.536 1.797 0.500", "F -2.107 2.358 0.064", "F -0.077 3.360 1.021", "O -1.096 0.088 0.027", "Si -2.371 -0.252 -0.987", "F -1.126 1.457 2.072", "O 1.017 0.435 -2.932", "O 2.222 -0.734 -0.734", "O 1.233 -0.489 3.030", "O -0.495 -1.760 1.469", "O 1.137 -3.102 -0.114", "O 1.037 1.107 0.912", "H -0.586 2.719 -1.601", "H -2.287 0.535 -2.235", "H -2.253 -1.696 -1.309", "H -3.681 -0.026 -0.332", "H 0.295 -0.077 -3.326", "H 0.579 1.053 -2.276", "H 1.871 -0.436 -1.605", "H 1.795 -0.101 -0.100", "H 0.118 -1.390 2.170", "H 0.844 -0.084 3.820", "H -0.782 -0.815 0.760", "H 0.077 -2.359 0.899", "H 0.687 -3.456 -0.897", "H 1.575 -2.257 -0.420", "H 1.710 1.801 0.950", "H 1.184 0.211 2.318"], "intermediate 4": ["O 1.247 1.080 0.457", "Si -0.236 1.915 0.170", "F 0.166 1.978 -1.498", "F 0.376 3.475 0.396", "O -1.084 0.177 -0.283", "Si -2.597 0.009 -0.989", "F -1.785 2.530 -0.231", "O 0.723 0.057 -3.319", "O 2.526 -0.569 -1.245", "O -0.142 -0.436 3.338", "O -0.356 -1.874 1.028", "O 1.903 -2.920 -0.089", "O -0.717 1.702 1.830", "H 1.386 0.844 1.383", "H -2.635 0.750 -2.264", "H -2.751 -1.442 -1.249", "H -3.680 0.452 -0.083", "H -0.011 -0.571 -3.397", "H 0.406 0.742 -2.691", "H 1.982 -0.486 -2.058", "H 2.078 0.052 -0.610", "H -0.165 -1.485 1.917", "H -0.352 0.394 2.828", "H -0.727 -0.650 0.227", "H 0.488 -2.274 0.698", "H 2.203 -2.082 -0.538", "H 2.614 -3.148 0.528", "H -1.592 2.064 2.021", "H 0.734 -0.285 3.723"], "saddle 5": ["O 0.010 2.166 -1.285", "Si -0.138 2.119 0.420", "F -1.756 2.624 0.288", "F 0.491 3.605 0.790", "O -1.106 -0.090 -0.157", "Si -2.597 -0.211 -0.859", "F 1.324 1.276 0.473", "O 0.652 0.139 -2.960", "O 2.408 -0.775 -1.043", "O 0.716 -0.439 3.369", "O -0.370 -2.066 1.430", "O 1.679 -3.186 -0.033", "O -0.450 1.541 1.997", "H -0.754 2.589 -1.701", "H -2.655 0.742 -1.988", "H -2.803 -1.593 -1.366", "H -3.688 0.096 0.102", "H 0.405 0.889 -2.356", "H 1.074 0.560 -3.724", "H 1.853 -0.555 -1.829", "H 2.116 -0.109 -0.391", "H 0.084 -1.592 2.168", "H 0.345 0.341 2.875", "H -0.823 -0.830 0.464", "H 0.349 -2.531 0.936", "H 1.351 -3.732 -0.763", "H 1.962 -2.331 -0.455", "H -1.357 1.701 2.292", "H 1.679 -0.346 3.306"], "the products' complex": ["O 0.870 1.202 0.605", "Si 0.335 0.718 2.110", "F -1.114 1.599 1.947", "F 1.816 -0.130 2.327", "O -0.897 2.285 -1.239", "Si -0.474 3.487 -2.291", "F 0.719 1.635 3.422", "O 0.434 -3.042 -0.318", "O -0.557 -0.678 2.340", "O -1.085 -0.215 -2.060", "O 1.177 -2.900 2.336", "O -1.953 -1.596 0.177", "O 1.555 -0.665 -1.244", "H 1.836 -2.184 2.347", "H 0.809 3.178 -2.975", "H -1.521 3.689 -3.326", "H -0.322 4.721 -1.487", "H -0.019 -1.491 2.461", "H -0.477 -2.699 -0.202", "H -1.032 1.353 -1.594", "H -2.855 -1.877 0.389", "H -1.496 -0.693 -1.302", "H -0.129 -0.429 -1.973", "H 0.971 -3.026 1.376", "H 0.922 -2.271 -0.684", "H 2.405 -0.488 -1.674", "H -1.577 -1.212 1.009", "H 0.215 1.704 0.069", "H 1.443 0.028 -0.544"]}, "run_times": ["search by a learned potential (OrbMol-v2) plus a model of solvation (29 atoms): 768 s on 32 vCPUs (AMD EPYC).", "convergence of saddles, with the descents to their ends, by B3LYP-D4 in C-PCM water, in PySCF, 7 runs (29 atoms): 637 to 1,115 s each on 8 vCPUs (AMD EPYC, Intel Xeon).", "relaxation of the lowest candidates by B3LYP-D4 in C-PCM water, in PySCF, 6 runs (29 atoms): 374 to 883 s each on 8 vCPUs (AMD EPYC).", "vibrations by B3LYP-D4 in C-PCM water, in PySCF, 11 runs (29 atoms): 545 to 899 s each on 32 vCPUs (AMD EPYC, Intel Xeon).", "def2-TZVPD single points in PySCF, in four functionals in SMD water, and in ωB97M-V also in C-PCM and a vacuum, 13 runs (29 atoms): 484 to 1,281 s each on 8 vCPUs (AMD EPYC, Intel Xeon).", "search by a learned potential (OrbMol-v2) plus a model of solvation, 4 runs (2 to 10 atoms): 11 to 237 s each on 4 vCPUs (AMD EPYC, Intel Xeon).", "relaxation of the lowest candidates by B3LYP-D4 in C-PCM water, in PySCF, 5 runs (2 to 19 atoms): 12 to 294 s each on 4 vCPUs (AMD EPYC).", "vibrations by B3LYP-D4 in C-PCM water, in PySCF, 4 runs (2 to 10 atoms): 7 to 150 s each on 4 vCPUs (AMD EPYC, Intel Xeon).", "search by a learned potential (OrbMol-v2) plus a model of solvation (19 atoms): 645 s on 16 vCPUs (AMD EPYC).", "vibrations by B3LYP-D4 in C-PCM water, in PySCF (19 atoms): 385 s on 16 vCPUs (AMD EPYC).", "def2-TZVPD single points in PySCF, in four functionals in SMD water, and in ωB97M-V also in C-PCM and a vacuum, 5 runs (2 to 19 atoms): 11 to 246 s each on 4 vCPUs (AMD EPYC, Intel Xeon)."]}